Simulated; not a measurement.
{"material": "amorphous Ge₄₉Sb₁₂Se₃₉", "nominal_atomic_percent": {"Ge": 49.0, "Sb": 12.0, "Se": 39.0}, "how_its_cells_were_made": "A learned potential (a NEP) cooled 6 melts of about 100 atoms (starting temperature 1200 K) at 0.7 K/ps, under 0.3 GPa, and another, PET-MAD, annealed them. VASP, in r²SCAN+rVV10 without spin, then relaxed each glass's atoms and volume at 0 K. The melts were cooled under a load, which was chosen to bring six trial glasses near their measured densities. So fast a quench leaves more disorder than a real glass has, and the composition may really crystallise or unmix.", "cell": "Number 4 of 6. One cell's values scatter about the glass's.", "atoms_in_the_cell": {"Ge": 49, "Sb": 12, "Se": 39}, "structure": {"method": "A learned potential's quench, last relaxed in r²SCAN+rVV10 by our DFT code.", "cubic_cell_side_angstrom": 13.95, "positions_angstrom": {"Ge": [[0.08, 0.87, 6.54], [13.61, 3.91, 3.02], [12.14, 6.86, 10.79], [4.24, 5.43, 6.56], [4.95, 12.85, 5.91], [5.15, 3.35, 7.64], [0.3, 6.84, 12.14], [3.61, 4.0, 13.04], [7.52, 5.06, 2.55], [8.12, 7.83, 11.45], [9.96, 4.59, 11.88], [1.51, 4.68, 11.85], [8.16, 9.81, 6.16], [1.54, 0.2, 12.16], [5.6, 5.64, 0.94], [12.43, 8.92, 1.84], [8.91, 11.49, 8.01], [11.88, 8.78, 6.71], [11.09, 8.45, 9.09], [9.51, 13.85, 12.08], [0.31, 6.05, 6.17], [1.07, 1.28, 9.88], [13.05, 11.7, 13.57], [7.78, 7.22, 6.43], [5.8, 1.29, 6.16], [5.13, 8.07, 0.59], [12.96, 4.41, 0.7], [11.92, 5.35, 5.97], [8.02, 3.14, 4.18], [1.77, 3.67, 9.59], [11.39, 10.92, 5.52], [2.02, 5.38, 7.78], [10.1, 10.55, 10.0], [2.65, 1.71, 4.16], [8.48, 4.72, 6.42], [7.82, 3.07, 10.97], [3.59, 1.45, 12.82], [10.5, 4.23, 0.35], [4.32, 6.42, 4.13], [6.53, 13.88, 0.4], [2.09, 9.35, 7.86], [4.17, 11.2, 12.66], [5.99, 11.01, 2.15], [0.29, 8.51, 6.3], [1.58, 8.9, 12.38], [12.69, 12.67, 8.8], [9.73, 2.01, 0.93], [2.51, 12.17, 11.08], [12.45, 0.82, 4.52]], "Sb": [[13.32, 11.9, 3.94], [1.16, 12.39, 6.99], [4.27, 8.64, 12.03], [0.57, 9.27, 3.75], [7.39, 13.59, 8.77], [4.02, 8.64, 5.84], [5.5, 7.38, 7.92], [3.45, 11.45, 1.37], [6.43, 12.52, 12.04], [3.02, 13.59, 8.84], [2.65, 12.9, 4.59], [5.93, 10.61, 4.84]], "Se": [[5.35, 11.74, 8.03], [4.28, 0.54, 1.0], [0.7, 13.46, 0.3], [12.84, 1.23, 8.73], [8.1, 0.82, 6.53], [5.7, 2.4, 4.05], [11.27, 0.8, 13.57], [1.04, 5.64, 3.91], [13.79, 6.61, 0.55], [0.78, 10.5, 10.75], [12.03, 4.48, 10.56], [8.9, 7.52, 9.09], [7.28, 4.1, 8.52], [3.5, 8.83, 2.11], [9.51, 1.47, 10.15], [0.32, 3.06, 13.19], [2.07, 7.27, 9.27], [11.35, 12.42, 10.89], [0.63, 9.86, 0.49], [10.55, 4.32, 7.59], [4.15, 3.39, 9.82], [11.63, 3.65, 4.31], [1.86, 2.46, 6.36], [5.73, 5.02, 12.57], [6.8, 6.96, 3.99], [8.82, 10.15, 11.93], [10.34, 7.02, 12.43], [10.79, 12.77, 7.02], [11.79, 11.53, 1.85], [7.15, 9.35, 0.89], [7.49, 12.89, 2.31], [9.43, 1.35, 3.14], [5.28, 0.78, 11.22], [10.92, 7.32, 5.04], [9.48, 10.52, 4.22], [0.34, 1.55, 2.97], [9.45, 6.06, 1.53], [3.52, 4.56, 1.41], [7.57, 2.05, 13.83]]}}, "density": {"method": "The volume that VASP's r²SCAN+rVV10 gave after the learned potential's quench.", "known_error": "It was about 4% under the measured density in 32 chalcogenide glasses and films.", "g_per_cm3": 4.95}, "thermal_conductivity": {"method": "Calculated by the harmonic theory of Allen and Feldman, in r²SCAN+rVV10 without spin, by our plane-wave PAW DFT code. That relaxed the cell's atoms again at its volume, to 0.003 eV/Å, and found its force constants by perturbation theory, at 300 eV and Γ. They were interpolated to 4×4×4 wavevectors. The long-ranged forces of the Born charges are left out in this cell, and the levels there are smeared by 0.05 eV. A mode's diffusivity sums its couplings to the others by the heat flux, and we gave that sum's delta function a Gaussian's standard deviation of 0.42 meV, which is four spacings of the lower half of the modes. The modes have Bose–Einstein statistics, and the structure is frozen at every temperature. Anharmonicity, the long free paths of sound waves, any electrons' heat and a film's interfaces are left out.", "known_error": "It usually reads low, and it failed its check on changes. For about 35 chalcogenide glasses and films at room temperature, it gave a median of about 0.75 of the measured value, and 0.6 to 1.15 for eight in ten. Most bulk selenides read about 0.7, as did Ge₂Sb₂Te₅, the best-measured film, while one laboratory's films and two Te-rich glasses mostly read high. It followed the changes among bulk Ge–Ga–Se glasses, but among like tellurides it did worse than assuming none. Other temperatures are unchecked, and many such glasses soften or crystallise below 600 K.", "at_300_k_w_per_m_k": 0.197, "along_x_y_and_z_at_300_k_w_per_m_k": [0.181, 0.217, 0.194], "by_temperature_w_per_m_k": {"100 K": 0.176, "150 K": 0.188, "200 K": 0.193, "250 K": 0.196, "300 K": 0.197, "400 K": 0.199, "500 K": 0.2, "600 K": 0.2}, "notes_on_the_results": {"cautions": ["Its response to a field was very uneven, or off by over 10% by the program's estimate, so it was run again without the field."]}}, "run_times": ["r²SCAN+rVV10 relaxation, perturbation theory with a field and Allen–Feldman sums in our DFT code (100 atoms): 1,077 s on 16 vCPUs (AMD EPYC).", "r²SCAN+rVV10 relaxation, perturbation theory and Allen–Feldman sums in our DFT code (100 atoms): 813 s on 16 vCPUs (AMD EPYC)."]}